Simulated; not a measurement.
{"material": "amorphous B₄₆Si₄₀C₁₄ at 2.492 g/cm³", "nominal_atomic_percent": {"B": 46.0, "C": 14.0, "Si": 40.0}, "how_its_cells_were_made": "Learned potentials (NEPs) cooled 6 melts of about 100 atoms (starting temperature 2900 to 3400 K) at 6.3 to 110 K/ps, at the stated density. Of several coolings of each, the amorphous one of lowest energy was annealed by the learned potential PET-MAD. The amorphous ones were 5 from NEP89 and 1 from the NEP fitted to PBEsol. VASP, in r²SCAN+rVV10 without spin, then relaxed each glass's atoms at 0 K. Springs hindered gas molecules from forming while it was hot. The density is an input. So fast a quench leaves far more dangling bonds than a real film has, and the composition may really crystallise or unmix.", "cell": "Number 3 of 6. One cell's values scatter about the glass's.", "atoms_in_the_cell": {"B": 46, "C": 14, "Si": 40}, "structure": {"method": "A learned potential's quench, last relaxed in r²SCAN+rVV10 by our DFT code.", "cubic_cell_side_angstrom": 10.603, "positions_angstrom": {"B": [[6.82, 4.47, 3.68], [6.41, 3.1, 1.12], [4.77, 5.13, 5.41], [2.99, 7.55, 8.56], [6.36, 0.2, 7.95], [3.83, 6.55, 7.42], [6.0, 5.6, 2.63], [5.66, 2.87, 3.93], [5.69, 1.81, 8.04], [5.33, 6.35, 6.67], [5.1, 4.61, 3.9], [6.72, 8.99, 1.18], [7.0, 2.9, 2.84], [7.62, 10.23, 3.94], [3.84, 9.3, 6.12], [5.07, 3.58, 7.91], [0.49, 2.59, 7.3], [6.44, 1.3, 6.48], [7.84, 4.86, 6.71], [4.17, 8.49, 7.73], [5.12, 5.36, 8.22], [4.57, 3.57, 6.24], [6.02, 4.73, 6.81], [2.15, 2.04, 2.91], [5.59, 2.08, 2.28], [9.89, 3.18, 2.68], [3.72, 8.06, 4.78], [3.35, 3.09, 0.01], [4.65, 3.31, 1.09], [6.26, 7.74, 7.1], [5.72, 4.78, 0.98], [5.46, 9.21, 6.71], [7.84, 8.45, 3.87], [7.21, 7.69, 8.43], [2.49, 5.9, 8.29], [3.02, 6.55, 9.97], [9.46, 1.89, 7.53], [6.07, 2.89, 6.69], [2.81, 8.23, 3.16], [7.16, 4.47, 1.97], [5.87, 9.04, 8.39], [4.54, 8.33, 3.35], [9.35, 0.01, 3.59], [5.12, 2.08, 5.38], [3.8, 6.51, 5.68], [0.8, 2.77, 2.89]], "C": [[1.1, 10.42, 7.79], [9.13, 9.96, 9.66], [0.96, 7.8, 6.15], [1.75, 6.3, 0.34], [10.09, 7.13, 8.72], [8.95, 7.47, 4.28], [9.89, 7.96, 1.29], [10.58, 10.46, 4.69], [9.65, 0.03, 2.01], [2.0, 9.53, 2.68], [1.23, 9.26, 10.58], [0.9, 6.1, 3.46], [8.96, 9.46, 6.67], [0.49, 1.63, 10.44]], "Si": [[8.34, 5.45, 4.83], [2.22, 6.43, 2.14], [0.26, 3.1, 9.25], [9.84, 6.8, 2.72], [10.27, 0.26, 6.58], [3.8, 2.33, 8.88], [6.1, 8.07, 10.13], [4.09, 5.05, 2.17], [0.66, 6.45, 7.45], [2.15, 4.65, 9.95], [8.2, 0.79, 8.84], [0.43, 9.4, 1.7], [2.07, 8.91, 7.26], [2.15, 1.74, 0.8], [3.88, 2.92, 3.04], [10.5, 4.59, 4.09], [0.64, 4.29, 6.29], [9.01, 4.33, 9.98], [8.45, 5.98, 8.43], [9.74, 1.7, 1.16], [7.8, 2.44, 10.48], [8.25, 2.78, 6.26], [0.37, 10.52, 9.56], [8.94, 8.63, 8.35], [3.48, 0.67, 5.6], [8.51, 2.15, 3.89], [2.13, 1.37, 7.39], [10.04, 8.61, 5.37], [2.9, 4.87, 6.39], [9.1, 4.8, 1.66], [1.75, 0.3, 3.95], [8.66, 9.42, 0.85], [1.91, 7.09, 4.75], [5.04, 6.01, 10.11], [2.67, 10.03, 0.9], [6.15, 0.1, 2.58], [6.33, 7.64, 2.8], [4.72, 9.16, 1.61], [0.4, 7.51, 10.41], [7.29, 10.03, 5.92]]}}, "density": {"method": "It's an input.", "g_per_cm3": 2.49}, "pressure": {"method": "The static pressure at that density, in r²SCAN+rVV10 by our DFT code.", "known_error": "It was within 1.5 GPa of VASP's in 19 films. It depends on the quench, and isn't a prediction of a deposited film's stress.", "gpa": -3.2}, "thermal_conductivity": {"method": "Calculated by the harmonic theory of Allen and Feldman, in r²SCAN+rVV10 without spin, by our plane-wave PAW DFT code. That relaxed the cell's atoms again at its volume, to 0.003 eV/Å, and found its force constants by perturbation theory, at 500 eV and the k-point (¼, ¼, ¼). They were interpolated to 4×4×4 wavevectors. The long-ranged forces of the Born charges are left out in this cell, where the filled and empty levels at that k-point, which may be a defect's, lie within 0.5 eV, and the levels there are smeared by 0.05 eV. A mode's diffusivity sums its couplings to the others by the heat flux, and we gave that sum's delta function a Gaussian's standard deviation of 1.6 meV, which is four spacings of the lower half of the modes. The modes have Bose–Einstein statistics, and the structure is frozen at every temperature. Anharmonicity, the long free paths of sound waves, any electrons' heat and a film's interfaces are left out.", "known_error": "It failed its check, and can read far too low. For 17 films of silicon nitride, silicon and carbon at room temperature, it gave a median 0.7 of the measured value, and 0.4 to 1.0 for eight in ten. It told them apart no better than one constant does. Hydrogenated silicon came out at a third of the measured value, and a bulk diamond-like carbon at under a tenth. Three carbon films read 0.8 to 1.5 at room temperature, and 0.4 to 0.9 at 100 K.", "cautions": ["Some of these results are doubtful; see the notes after them."], "at_300_k_w_per_m_k": 1.0, "along_x_y_and_z_at_300_k_w_per_m_k": [1.0, 0.961, 1.04], "by_temperature_w_per_m_k": {"100 K": 0.462, "150 K": 0.686, "200 K": 0.835, "250 K": 0.933, "300 K": 1.0, "400 K": 1.08, "500 K": 1.12, "600 K": 1.15}, "notes_on_the_results": {"cautions": ["In this cell, halving or doubling the Gaussian changes the value at 300 K by 12%.", "In this cell, halving or doubling the Gaussian changes the value at 100 K by 24%."]}}, "run_times": ["r²SCAN+rVV10 relaxation, perturbation theory and Allen–Feldman sums in our DFT code (100 atoms): 439 s on 16 vCPUs (AMD EPYC)."]}